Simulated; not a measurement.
{"formula": "Mn3IBr7", "space_group": "Cm", "property": "electric field gradients and quadrupole couplings", "method": {"name": "r²SCAN+U+rVV10 (U = 1.7 eV on Mn)", "program": "dft", "known_error": "In our tests on 74 crystals, none a known magnet or with a U, 83 quadrupole couplings lay typically 10% from the measured ones, but small ones can be far off, and in four salts with nearly degenerate d orbitals Fe's Mössbauer splittings were mostly 1.6 to 3 times too large."}, "notes": ["The gradients are for atoms at rest. Vzz is the tensor's principal value of largest size. A coupling is the size of eQVzz/h, for the isotope's tabulated quadrupole moment Q (Stone, IAEA, INDC(NDS)-0833, 2021). A site's number counts its element's sites in the structure's order.", "Spin–orbit coupling is left out, which can move the gradients at and beside I. In our tests it moved some heavy elements' by next to nothing, and Bi's in Bi₂Se₃ by over half.", "The gradients are those of the magnetic state, whose order, uneven filling of the orbitals or slight distortion can give a site a gradient or an asymmetry that the structure's symmetry forbids. Where it makes a site's atoms differ, the largest is given. An NQR line leaves out the hyperfine field of that order, which would split it.", "The remaining notes are on the crystal's structure and ground state.", "r²SCAN+U+rVV10 can choose the wrong magnetic order, or give one to a crystal that really has none."], "caution": "Some of these results are doubtful; see the notes after them.", "values": {"sites": {"Mn1": {"Vzz_1e21_V_per_m2": 1.36, "asymmetry": 0.04, "isotope": "55Mn", "quadrupole_coupling_size_MHz": 10.8, "highest_NQR_line_MHz": 3.24}, "Mn2": {"Vzz_1e21_V_per_m2": 1.21, "asymmetry": 0.81, "isotope": "55Mn", "quadrupole_coupling_size_MHz": 9.63, "highest_NQR_line_MHz": 2.63}, "I": {"Vzz_1e21_V_per_m2": -10.1, "asymmetry": 0.09, "isotope": "127I", "quadrupole_coupling_size_MHz": 167, "highest_NQR_line_MHz": 50.1}, "Br1": {"Vzz_1e21_V_per_m2": -31.1, "asymmetry": 0.65, "Vzz_axis": "at 88° to its shortest bond (to Mn)", "isotope": "79Br", "quadrupole_coupling_size_MHz": 232, "highest_NQR_line_MHz": 124}, "Br2": {"Vzz_1e21_V_per_m2": 4.26, "asymmetry": 0.42, "Vzz_axis": "along b", "isotope": "79Br", "quadrupole_coupling_size_MHz": 31.8, "highest_NQR_line_MHz": 16.4}, "Br3": {"Vzz_1e21_V_per_m2": -30.1, "asymmetry": 0.41, "Vzz_axis": "at 89° to its shortest bond (to Mn)", "isotope": "79Br", "quadrupole_coupling_size_MHz": 224, "highest_NQR_line_MHz": 115}, "Br4": {"Vzz_1e21_V_per_m2": -31.3, "asymmetry": 0.74, "Vzz_axis": "at 90° to its shortest bond (to Mn)", "isotope": "79Br", "quadrupole_coupling_size_MHz": 234, "highest_NQR_line_MHz": 127}, "Br5": {"Vzz_1e21_V_per_m2": -32.6, "asymmetry": 0.76, "Vzz_axis": "at 89° to its shortest bond (to Mn)", "isotope": "79Br", "quadrupole_coupling_size_MHz": 243, "highest_NQR_line_MHz": 133}}}, "structure": {"cell": {"a": 13.307, "b": 7.519, "c": 8.713, "beta": 134.19}, "sites": [["Mn", "2a", 0, 0, 0], ["Mn", "4b", 0.2489, 0.2473, 0.0051], ["I", "2a", 0.6897, 0, 0.7015], ["Br", "2a", 0.2169, 0, 0.7713], ["Br", "2a", 0.2874, 0, 0.2625], ["Br", "2a", 0.7808, 0, 0.2328], ["Br", "4b", -0.0243, 0.2372, 0.7748], ["Br", "4b", 0.5206, 0.2648, 0.2242]], "relaxed_in": "r²SCAN+U+rVV10 (U = 1.7 eV on Mn)", "starting_structure": "a calculated one from the Alexandria database"}, "ground_state": {"method": "r²SCAN+U+rVV10", "program": "dft", "energy_above_hull_meV_per_atom": 130, "magnetic_order": "ferromagnetic"}, "notes_on_the_results": {"notes": ["By Löwdin's projections, Br1's p orbital along the axis of Vzz holds 1.96 electrons, and the two across it 1.74 each on average; Br4's p orbital along the axis of Vzz holds 1.96 electrons, and the two across it 1.74 each on average; Br5's p orbital along the axis of Vzz holds 1.96 electrons, and the two across it 1.74 each on average. These counts move charge from anions to cations, so they compare only between sites with like neighbours, and to about 0.03 electron. In our tests such counts followed large changes of a gradient, but not always those of about 10%.", "At Mn1, Mn2 and I, a coarser mesh of k-points may change the gradient by up to a quarter, or by 0.04 × 10²¹ V/m² where it is small.", "Where the asymmetry is near 1, Vzz's sign and axis say little.", "The remaining notes are on the crystal's structure and ground state.", "The electrons with a U may settle in several states, and this is the lowest that a search found in this cell.", "The crystal comes out as a metal with its U, which suits insulators: a U favours moments, and an order of charges or orbitals that would open a gap can be missed."]}, "run_times": {"this_property": ["r²SCAN+U+rVV10 single point with electric field gradients, 2 runs (11 atoms, spin-polarised): 87 s (294 k-points) and 5.3 min (648 k-points) on 16 vCPUs (Intel Xeon).", "r²SCAN+U+rVV10 single point (11 atoms, 360 k-points, spin-polarised): 3.8 min on 16 vCPUs (Intel Xeon).", "Together these used 2.8 vCPU-hours."]}}